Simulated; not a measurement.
{"formula": "Ta2V4Ga3C3", "space_group": "C2/c", "property": "Bader charges", "method": {"name": "r²SCAN, with Bader's analysis of the density", "program": "our DFT code", "known_error": "In our tests on over 100 crystals, our DFT code's and VASP's mean charges of an element differed by 0.01 e in the median, and by about 0.3 e at most, in perchlorates, where our DFT code's match a calculation with all the electrons."}, "notes": ["A Bader charge is not an oxidation state: in a salt it's usually smaller, and in an alloy it also counts how the atoms share the space.", "Our own script averages the atoms' charges, and gives any maximum of the density on a bond between two like atoms of a non-metal or metalloid to those atoms.", "Electrons between the atoms, as in an electride, count as an atom's unless the density has a maximum there.", "The values leave out spin–orbit coupling."], "structure": {"cell": {"a": 8.972, "b": 5.183, "c": 13.261, "beta": 103.11}, "sites": [["Ta", "8f", 0.0502, 0.0829, 0.9022], ["V", "8f", 0.1112, 0.416, 0.0831], ["V", "8f", 0.2225, 0.4172, 0.4169], ["Ga", "4e", 0, 0.5338, 0.25], ["Ga", "8f", 0.1914, 0.1078, 0.2503], ["C", "4c", 0.25, 0.25, 0], ["C", "8f", 0.0841, 0.2525, 0.5]], "relaxed_in": "r²SCAN", "starting_structure": "a calculated one from the Open Quantum Materials Database"}, "values": {"mean_charges_e": {"Ta": 1.43, "V": 1.2, "Ga": -0.68, "C": -1.88}, "mean_basin_volumes_Å3": {"Ta": 13.6, "V": 9.4, "Ga": 17.7, "C": 10.7}}, "ground_state": {"method": "r²SCAN", "program": "our DFT code", "energy_above_hull_meV_per_atom": 0, "magnetic_order": "none"}, "run_times": {"this_property": ["Our DFT code, r²SCAN single point with Bader charges (24 atoms, 297 k-points): 64 s on 16 vCPUs (Intel Xeon)."]}}